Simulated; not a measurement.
{"material": "amorphous Si₆₈Ge₃₂ oxide", "family": "silicate glasses and oxynitrides", "design": {"base": "Si", "second": "Ge", "second_percent": 32, "third": null, "third_percent": 0, "fourth": null, "fourth_percent": 0, "nitrogen": 0}, "nominal_atomic_percent": {"Ge": 10.67, "O": 66.67, "Si": 22.67}, "method": "The learned potential PET-MAD-S 1.6 cooled 6 melts of about 102 atoms (starting temperature 4000 to 4500 K) at 88 to 99 K/ps, with its pressure corrected to DFT's, to 45% of their starting temperature, and then to 300 K in a few ps. r²SCAN+rVV10 then relaxed each glass's atoms and volume at 0 K. Springs kept the hot anions from pairing. So fast a quench leaves more disorder than a real glass has, and the composition may really crystallise or unmix. VASP then calculated the cells in r²SCAN+rVV10 at one k-point, without spin. A cell counts as relaxed if no force is over 0.15 eV/Å. A learned potential proposes how the ions follow a strain or a field, and directions in which it slides are pinned. That can leave one cell's modulus a fifth too high. The moduli are Voigt's averages, an upper bound. Neighbours are counted within 1.32 times the cation's usual distance to its three nearest anions, and their means are over the cations. The mean bond length averages each kind of bond's median. The formation energy is from the elements' crystals and molecules, whose runs had their own cutoff and k-meshes, with no correction. The electrons' responses are plain r²SCAN's. The spectrum is of independent electrons on a finer mesh, with the empty bands raised by HSE06's shift. Tauc's line is fitted where α is 30,000 to 200,000 per cm, and no gap is given where it ends well below the cells' lowest transitions. The index is at 633 nm, from ε∞ in a finite field, with that spectrum's dispersion.", "check_against_measurements": {"summary": "Against measurements on dense films and bulk glasses of oxides and oxynitrides, this method's mean error, and its root-mean-square error in a change, were: density 1% low and 5% (45 cases); Young's modulus 18% low and 21% (29 cases); index 1% high and 3% (34 cases); dielectric constant κ 3% low and 37% (76 cases); Tauc gap 13% low and 23% (31 cases, and 1 with no value). Over amorphous materials of all sorts, they were 1% high and 2% for 50 bond lengths, and 1% high and 13% for 53 coordination numbers. No formation energy or thermal conductivity was compared.", "properties": {"density": {"bar": "met", "least_change_taken_as_resolved": "12%"}, "Young's modulus": {"bar": "missed, with an error in a change of 21% (23% among films), against a bar of 11% and 64% for predicting no change", "least_change_taken_as_resolved": "26%"}, "refractive index": {"bar": "missed, with an error in a change of 4.1% among films, against a bar of 3.5% and 19% for predicting no change", "least_change_taken_as_resolved": "7%"}, "dielectric constant κ": {"bar": "missed, with an error in a change of 37% (45% among films), against a bar of 15% and 90% for predicting no change", "least_change_taken_as_resolved": "45%"}, "Tauc gap": {"bar": "missed, with an error in a change of 23%, against a bar of 9% and 39% for predicting no change", "least_change_taken_as_resolved": "26%"}, "mean bond length": {"bar": "missed, with an error in a change of 2.7% among films, against a bar of 2% and 22% for predicting no change", "least_change_taken_as_resolved": "4%"}, "mean coordination number": {"bar": "missed, with an error in a change of 13% (15% among films), against a bar of 10% and 69% for predicting no change", "least_change_taken_as_resolved": "17%"}}}, "density_g_per_cm3": {"mean": 2.668, "standard_error": 0.042, "cells": 6}, "youngs_modulus_gpa": {"mean": 58.603, "standard_error": 1.866, "cells": 6}, "refractive_index": {"mean": 1.503, "standard_error": 0.007, "cells": 4}, "static_dielectric_constant": {"mean": 4.197, "standard_error": 0.073, "cells": 4}, "tauc_gap_ev": {"mean": 5.871, "standard_error": 0.265, "cells": 4}, "mean_coordination": {"mean": 4.025, "standard_error": 0.016, "cells": 6}, "mean_bond_length_angstrom": {"mean": 1.661, "standard_error": 0.001, "cells": 6}, "formation_energy_ev_per_atom": {"mean": -2.568, "standard_error": 0.007, "cells": 6}, "reuss_lower_bound_on_youngs_modulus_gpa": 52.117, "neighbours": {"Ge": {"O": {"number": 4.077, "median_distance_angstrom": 1.746}}, "O": {"Ge": {"number": 0.653, "median_distance_angstrom": 1.746}, "Si": {"number": 1.36, "median_distance_angstrom": 1.621}}, "Si": {"O": {"number": 4.0, "median_distance_angstrom": 1.621}}}, "spectrum": {"note": "Near and below the gap it includes the defect states that so fast a quench leaves.", "photon_energy_ev": [4.9, 5.4, 5.9, 6.4, 6.9, 7.4, 7.9, 8.4, 8.9], "epsilon_2": [0.0, 0.0, 0.005, 0.036, 0.158, 0.354, 0.531, 0.726, 0.775]}, "notes_on_the_results": {"remarks": ["HSE06's highest filled and lowest empty levels at Γ, which may be a defect's, lie 5.91, 5.98, 6.23, 5.66 eV apart in the cells. It puts the six levels on each side of the gap 1.36 eV further apart, on average, than r²SCAN does.", "Tauc's line is fitted to the cells' mean r²SCAN spectrum of independent electrons, raised by that much, where α is 30,000 to 200,000 cm⁻¹. α first reaches 10,000 cm⁻¹ at 6.55 eV and 100,000 cm⁻¹ at 7.65 eV.", "The cells' own indices are 1.492, 1.511, 1.491, 1.519, and those cells' mean density is 2.654 g/cm³."]}, "run_times": ["melt and quench on the learned potential PET-MAD-S 1.6 (with VASP's single points, to correct its pressure), 5 runs (102 atoms): 5,595 to 11,861 s each on 4 vCPUs (AMD EPYC).", "r²SCAN+rVV10 relaxation in VASP, 6 runs (99 to 102 atoms): 552 to 1,720 s each on 16 vCPUs (AMD EPYC, Intel Xeon).", "r²SCAN response to a field in VASP, 4 runs (99 to 102 atoms): 1,088 to 2,840 s each on 16 vCPUs (AMD EPYC, Intel Xeon).", "r²SCAN response to a field in VASP (again, by damped steps, as the Born charges had missed their sum rule), 3 runs (99 to 102 atoms): 1,404 to 6,089 s each on 16 vCPUs (AMD EPYC, Intel Xeon).", "r²SCAN+rVV10 force constants in VASP, 4 runs (99 to 102 atoms): 1,093 to 2,295 s each on 16 vCPUs (AMD EPYC, Intel Xeon).", "r²SCAN+rVV10 elastic constants in VASP, 6 runs (99 to 102 atoms): 1,538 to 4,290 s each on 16 vCPUs (AMD EPYC, Intel Xeon).", "HSE06 levels in VASP, 4 runs (99 to 102 atoms): 251 to 261 s each on 16 vCPUs (AMD EPYC).", "r²SCAN optical spectrum in VASP, 4 runs (99 to 102 atoms): 524 to 678 s each on 16 vCPUs (AMD EPYC, Intel Xeon).", "melt and quench on the learned potential PET-MAD-S 1.6 (99 atoms): 3,506 s on 4 vCPUs (Intel Xeon)."]}